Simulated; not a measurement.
{"formula": "Ba5SeS4", "space_group": "Immm", "property": "large polarons", "method": {"name": "r²SCAN+rVV10, by Fröhlich's model and Feynman's solution of it, from the band masses, the Born charges and the vibrations at Γ, with the response to a field in r²SCAN", "program": "dft", "known_error": "In our tests on six simple semiconductors and halides, the electrons' coupling lay within 20% of the value that follows from measurements in five (listed by Devreese, arXiv:cond-mat/0004497) and was half of it in CuCl (whose measured phonon we took from memory), and holes, edges of d or f bands and compounds of Pb, Bi or Po weren't tested."}, "notes": ["Spin–orbit coupling is left out. Where an edge is made of the levels of Se, other than s levels, it can change that carrier's mass severalfold, and the other values change with the mass.", "Masses are in electron masses, at the polar phonons' energy from each band edge, and α is the Fröhlich coupling. The model leaves out short-range forces, which can trap a carrier whatever its α.", "Here k is in the reciprocal vectors of the cell that is given.", "The remaining notes are on the crystal's structure and ground state.", "The gap in r²SCAN+rVV10 is typically 20 to 30% too narrow, by our tests."], "structure": {"cell": {"a": 4.548, "b": 6.44, "c": 22.755}, "sites": [["Ba", "2a", 0, 0, 0], ["Ba", "4i", 0, 0, 0.1993], ["Ba", "4i", 0, 0, 0.3964], ["Se", "2d", 0.5, 0, 0.5], ["S", "4j", 0.5, 0, 0.1005], ["S", "4j", 0.5, 0, 0.2984]], "relaxed_in": "r²SCAN+rVV10", "starting_structure": "a calculated one from the Alexandria database"}, "values": {"electron_frohlich_coupling": null, "electron_polaron_binding_meV": null, "electron_polaron_mass_m_e": null, "hole_frohlich_coupling": 3.1, "hole_polaron_binding_meV": 96, "hole_polaron_mass_m_e": null, "mean_longitudinal_polar_phonon_meV": 30}, "ground_state": {"method": "r²SCAN+rVV10", "program": "dft", "energy_above_hull_meV_per_atom": 4, "magnetic_order": "none"}, "notes_on_the_results": {"notes": ["ε∞ is 4.49 and ε₀ is 12.6, and 1/ε∞ − 1/ε₀, as a mean over directions, is 0.143. The longitudinal polar modes that screen most lie at about 30 meV.", "Electrons, at the zone-boundary point k = (0.5, 0, 0.5): the conductivity mass is 0.44, and α uses ⟨√m⟩² = 0.48. Summed over the polar modes, α is 2.13, and with a mean phonon of 30 meV the length √(ħ/2mω) is 16.5 Å. The polaron is bound by 64.7 meV, and its mass is 0.69. With the band's anisotropy, the coupling adds to the polaron's mass, to first order, as α = 2.36 would in a round band. By direction and band, the masses run from about 0.33 to 1.3 or more, so one mass stands for them only roughly. None of these numbers for the electrons counts as a value, since in r²SCAN+rVV10 another valley at the zone-boundary point k = (0, 0, 1), or a flat stretch of the band, lies within 0.05 eV of their edge, and the model leaves that out.", "Holes, at Γ: the conductivity mass is 0.84, and α uses ⟨√m⟩² = 1.0, over 2 bands. Summed over the polar modes, α is 3.10, and with a mean phonon of 30 meV the length √(ħ/2mω) is 11.3 Å. The polaron is bound by 95.8 meV, and its mass is 1.8. With the band's anisotropy, the coupling adds to the polaron's mass, to first order, as α = 3.49 would in a round band. The bands' mixing, which is left out, would make the polaron heavier. By direction and band, the masses run from about 0.34 to 8.0 or more, so one mass stands for them only roughly. The conductivity mass and the polaron's mass are unsure, since they depend on how the band is interpolated and averaged between the calculated directions. The band is no ellipsoid, and by a rough estimate its warping could change the polaron's mass by over a fifth. So the polaron's mass counts as no value. Another valley at a point near k = (0.39, 0, 0), 0.07 eV further from the gap, is left out.", "Each band within 0.12 eV of an edge is calculated out to 0.4 Å⁻¹ from it, and interpolated smoothly between the calculated directions. The conductivity mass is from the carriers' mean squared speed in those bands, by Boltzmann's weights. Their kT is set to two fifths of the phonons' energy, so that a parabolic band's current would be carried at that energy.", "For the coupling and the range of masses, a band is taken as a parabola in each direction, which understates α and the polaron's mass where it flattens further out. Where it doesn't reach the phonons' energy, the parabola is fitted where it comes nearest to that, and is rough. In the coupling, a split-off band counts by its Boltzmann factor at 300 K, or is left out if it's over 0.04 eV away and flat in some direction. A polaron's mass is the conductivity mass times the factor that Feynman's whole solution gives for the ellipsoid that best fits its band."]}, "run_times": {"this_property": ["r²SCAN+rVV10 finite-difference Γ-point phonons with their ground state (10 atoms, 48 k-points): 40 s on 16 vCPUs (AMD EPYC).", "r²SCAN DFPT permittivity and Born charges with their ground state (10 atoms, 48 k-points, further k-points of its own for the field's response): 20 s on 16 vCPUs (AMD EPYC).", "r²SCAN+rVV10 single point with band energies, 2 runs (10 atoms, 25 k-points): 9 s (bands at 105 k-points) and 9 s (bands at 56 k-points) on 16 vCPUs (AMD EPYC).", "r²SCAN+rVV10 single point with band energies, 4 runs (10 atoms, 25 k-points): from 7 s (bands at 4 k-points) to 10 s (bands at 10 k-points) on 4 vCPUs (AMD EPYC), summing to 34 s.", "Together these used 23 vCPU-minutes."]}}